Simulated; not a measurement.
{"material": "amorphous Hf₈₃Al₁₇ oxide", "nominal_atomic_percent": {"Al": 5.83, "Hf": 28.47, "O": 65.69}, "how_its_cells_were_made": "The learned potential PET-MAD-S 1.6 cooled 6 melts of about 102 atoms (starting temperature 4100 to 4500 K) at 90 to 98 K/ps, with its pressure corrected to DFT's, to 45% of their starting temperature, and then to 300 K in a few ps. VASP, in r²SCAN+rVV10 without spin, then relaxed each glass's atoms and volume at 0 K. Springs kept the hot anions from pairing. So fast a quench leaves more disorder than a real glass has, and the composition may really crystallise or unmix.", "cell": "Number 2 of 6. One cell's values scatter about the glass's.", "atoms_in_the_cell": {"Al": 6, "Hf": 29, "O": 67}, "structure": {"method": "A learned potential's quench, last relaxed in r²SCAN+rVV10 by our DFT code.", "cubic_cell_side_angstrom": 10.634, "positions_angstrom": {"Al": [[10.2, 5.31, 10.56], [4.41, 4.19, 8.78], [0.51, 7.01, 2.35], [2.29, 2.13, 4.56], [4.84, 2.47, 6.7], [5.33, 4.88, 0.68]], "Hf": [[0.03, 0.62, 6.72], [6.03, 2.47, 3.24], [3.25, 4.31, 2.61], [10.07, 5.64, 7.41], [5.58, 0.78, 9.17], [1.85, 6.46, 5.08], [7.08, 4.44, 5.9], [0.6, 2.62, 1.47], [2.96, 9.52, 4.59], [2.27, 6.16, 10.12], [8.39, 9.05, 8.6], [3.46, 7.62, 2.08], [8.84, 2.83, 9.0], [4.6, 8.29, 9.07], [10.32, 3.97, 4.6], [7.98, 7.81, 1.41], [1.52, 8.63, 7.53], [7.6, 1.12, 5.91], [8.18, 4.7, 2.01], [0.34, 9.69, 0.62], [8.27, 0.99, 0.94], [3.47, 1.05, 1.97], [7.23, 5.83, 9.25], [5.99, 6.6, 3.61], [8.23, 7.73, 5.69], [2.52, 0.65, 9.45], [9.04, 9.92, 3.58], [1.78, 3.32, 7.35], [5.78, 9.75, 3.21]], "O": [[0.27, 6.27, 9.29], [6.56, 6.39, 5.55], [9.03, 5.5, 5.61], [1.34, 7.93, 0.85], [1.7, 10.23, 6.21], [7.58, 2.66, 1.86], [9.23, 10.01, 10.29], [2.71, 4.76, 8.32], [1.85, 7.92, 3.49], [6.74, 4.49, 3.66], [0.71, 2.31, 5.64], [0.83, 4.21, 0.27], [3.81, 4.93, 10.43], [9.78, 3.67, 2.65], [1.44, 3.33, 3.47], [6.0, 8.04, 1.96], [7.69, 9.87, 1.85], [4.16, 0.79, 0.01], [1.23, 1.57, 8.24], [0.96, 4.78, 6.1], [3.9, 2.44, 3.57], [5.07, 3.53, 1.76], [2.58, 2.78, 1.32], [4.65, 5.87, 2.2], [8.55, 7.12, 7.72], [9.47, 0.46, 5.16], [3.27, 5.28, 4.4], [6.35, 9.56, 9.28], [9.9, 8.55, 2.14], [5.51, 0.84, 2.13], [7.69, 9.49, 6.73], [3.18, 2.49, 6.07], [7.25, 8.68, 4.17], [3.85, 10.12, 8.43], [0.54, 7.13, 6.68], [10.21, 9.48, 7.69], [8.68, 4.49, 10.34], [6.86, 5.83, 0.78], [3.65, 9.65, 2.33], [7.29, 1.59, 9.86], [6.07, 2.6, 5.32], [2.13, 0.6, 3.67], [3.94, 7.6, 0.14], [6.02, 1.21, 7.28], [7.25, 0.65, 3.96], [1.59, 0.67, 0.74], [9.75, 8.5, 4.77], [8.02, 4.5, 7.84], [9.79, 2.08, 10.62], [2.16, 5.92, 1.73], [4.68, 10.44, 4.77], [8.11, 7.56, 10.07], [8.9, 1.37, 7.59], [10.48, 3.76, 8.17], [0.35, 5.89, 3.81], [4.5, 7.97, 3.92], [7.96, 6.52, 3.01], [2.84, 8.02, 6.0], [9.73, 6.17, 1.36], [5.35, 4.14, 7.15], [2.78, 7.44, 8.6], [5.71, 6.81, 8.5], [4.02, 2.36, 8.53], [5.98, 4.26, 9.7], [9.98, 0.6, 2.11], [1.4, 9.64, 9.45], [8.55, 3.01, 5.38]]}}, "density": {"method": "The volume that VASP's r²SCAN+rVV10 gave after the learned potential's quench.", "known_error": "It was 4% from the measured density (root mean square) in 45 oxide glasses and dense films.", "g_per_cm3": 8.85}, "thermal_conductivity": {"method": "Calculated by the harmonic theory of Allen and Feldman, in r²SCAN+rVV10 without spin, by our plane-wave PAW DFT code. That relaxed the cell's atoms again at its volume, to 0.003 eV/Å, and found its force constants by perturbation theory, at 500 eV and Γ. They were interpolated to 4×4×4 wavevectors, with the long-ranged forces of the Born charges. A mode's diffusivity sums its couplings to the others by the heat flux, and we gave that sum's delta function a Gaussian's standard deviation of 1.2 meV, which is four spacings of the lower half of the modes. The modes have Bose–Einstein statistics, and the structure is frozen at every temperature. Anharmonicity, the long free paths of sound waves, any electrons' heat and a film's interfaces are left out.", "known_error": "It usually reads low, and it failed its check on films. For about 55 bulk oxide glasses at room temperature, it gave a median 0.8 of the measured value, and 0.65 to 1.1 for eight in ten. About a quarter of those were measured as diffusivities, which we multiplied by our own heat capacities. For 19 oxide and nitride films the median was 0.8 too, but that range was 0.5 to 1.6, and it predicted the changes between one laboratory's films no better than assuming none. In–Zn and In–Ga–Zn oxides read 0.45 to 0.75, and no oxide of Hf or Zr could be checked. Other temperatures are nearly unchecked, and the cold values can be much lower still, as Si₃N₄'s was at 100 K.", "at_300_k_w_per_m_k": 0.846, "along_x_y_and_z_at_300_k_w_per_m_k": [0.811, 0.88, 0.846], "by_temperature_w_per_m_k": {"100 K": 0.385, "150 K": 0.548, "200 K": 0.678, "250 K": 0.775, "300 K": 0.846, "400 K": 0.935, "500 K": 0.985, "600 K": 1.01}}, "dielectric_response": {"method": "Perturbation theory in r²SCAN+rVV10 by our DFT code, on a shifted 2×2×2 mesh, with the ions' part from the harmonic modes at Γ. One soft mode can dominate that part in a cell.", "known_error": "These weren't themselves checked against measurements. In 356 oxide cells both constants were a median 2% above those of a method in VASP, whose static constant erred by about 25% against measured oxides. That one was 1.6 to 1.8 times too high for five of nine films with much La or Zr, and only 0.4 to 0.6 of the four highest measured constants, those of Nb₂O₅, SrTa₂O₆, LaLuO₃ and a bismuth borate.", "electronic_dielectric_constant": 4.22, "static_dielectric_constant": 17.0, "mean_born_charges_e": {"Al": 2.98, "Hf": 4.91, "O": -2.39}}, "run_times": ["r²SCAN+rVV10 relaxation, perturbation theory with a field and Allen–Feldman sums in our DFT code (102 atoms): 641 s on 16 vCPUs (AMD EPYC)."]}